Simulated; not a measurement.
{"film": "amorphous Si₂N₂O", "guest": "Ir", "method": "Plane-wave PAW DFT in our DFT code, at Γ, in fixed periodic cells with one added atom of the guest. Many starts were proposed by a learned potential, and r²SCAN found every structure here, with a cutoff of 330 eV, coarse grids and a held total spin. Energies are single points at those structures, with a free spin and the program's search for lower electronic states, in r²SCAN, r²SCAN+rVV10 and PBEsol at 570 eV, and in HSE06 and DD-PBE0 at 510 eV. (The cutoffs are smooth, and the program's warnings quote their upper ends, 10% higher.) Another method may prefer another site, spin or path than r²SCAN's. DD-PBE0 is PBE0 with 1/ε∞ of exact exchange, here 0.3. A full shell with a wide gap was tested for a magnetic state only in r²SCAN. There is no spin–orbit coupling, and no thermal or zero-point term. A cell's highest filled and lowest empty Kohn–Sham levels are given where they lie at the guest, shifted for its images, which can put them outside the gap.", "cells": "The film is modelled by 6 periodic cells, with no surface, which were chosen from 32 for a low energy, a wide gap and few dangling bonds. First the learned potential PET-MAD-S 1.6 quenched 1 from the melt at a median rate of about 60 K/ps, with springs to keep hot anions from pairing; learned NEP potentials quenched 5 from the melt at a median rate of about 4 K/ps and a chosen density, with springs against gas molecules, and the learned PET-MAD-S 1.6 annealed those. r²SCAN, in an earlier build of our DFT code, then aged each by keeping whichever of over 100 local disturbances lowered it, and r²SCAN+rVV10 relaxed it to zero stress. This record uses 3 of them.", "check_against_measurements": "We found no measured energy of solution or charge level to check these against. Ten ions' bonds in silica, two silicate glasses and As₂Se₃ were a mean of 3.7% from those in X-ray absorption, and mostly too long, which missed our mark of 3%. The measured ions have compensating charges nearby, which these lack, and six are in a glass of another composition.", "known_errors": "Cells scatter by a median 0.14 eV, and in 10 trials another seed's first search moved the stablest energy by a mean of 0.15 eV (each about 6% of a typical one), and at worst by 0.65 eV. In cells four times as large, 9 energies at charge +1 moved by a mean of 0.02 eV (about 1%), 16 at +2 by 0.10 eV (2%), and 10 at higher charges by 0.25 eV (5%), and at worst by 0.53 eV. About a tenth of charged sites have a potential that is centred away from the guest, and can be further off. VASP's r²SCAN, at the same structures, differed from 21 energies of solution by a mean of 0.04 eV (1.5%). A search twice as hard found a site over 0.1 eV lower for 16 of 81 charges, and ended that much higher for 3. Real films have rarer and deeper sites, and other defects, than a few small cells do, and their density may differ.", "film_alone": {"atoms_in_a_cell": {"N": 44, "O": 22, "Si": 44}, "density_g_per_cm3": 2.84, "r²SCAN_permittivity_at_Γ_as_a_median_of_three_cells": {"static": 6.3, "optical": 3.3}, "gap_at_Γ_eV": {"r²SCAN": 3.74, "r²SCAN+rVV10": 3.68, "PBEsol": 3.19, "HSE06": 4.68, "DD-PBE0": 5.89}, "flaws_summed_over_these_cells": {"O with 3 bonds": 1, "Si with 5 bonds": 1, "N with 4 bonds": 1, "N with 2 bonds": 1}}, "definitions": "An energy of solution is that of moving one atom from its own crystal (fcc Ir, relaxed in each semilocal method on a dense mesh), or from the vacuum, to the lowest site found in a cell. Any electrons go to or from the middle of that method's gap. A real contact sets another Fermi level, and each eV higher adds the charge × 1 eV, so a negative energy needn't mean that the metal dissolves. A charge is the whole cell's, and needn't be the guest's oxidation state. Its images are corrected by Kumagai and Oba's scheme. Charges from −1 to +3 were tried. A learned potential relaxed over 100 starts in a cell, in its voids and its bonds, and at each charge r²SCAN relaxed the lowest few and some others. The guest replaces no atom, so a slow reaction with the film could end lower. A charge has values only if r²SCAN leaves no loose electron, hole or spin in the film in at least half of the cells, though the film's own bonds may take up or give a pair of electrons. A level under 0 or over the gap lies in a band. Two of the film's atoms count as bonded up to 0.33 Å over their covalent radii's sum, unless both are Si, Ge, B or P and they share two or more N, O or C neighbours. A bond is listed as broken or made only if their distance also changes by over 0.5 Å, and a metal's contacts with metals, Si or Ge aren't listed.", "stablest_charge_at_mid-gap": {"r²SCAN": "−1", "r²SCAN+rVV10": "−1", "PBEsol": "−1", "HSE06": "−1", "DD-PBE0": "−1"}, "its_mean_energy_of_solution_eV": {"from_its_crystal": {"r²SCAN": 2.03, "r²SCAN+rVV10": 2.04, "PBEsol": 2.12}, "from_the_free_atom": {"r²SCAN": -5.08, "r²SCAN+rVV10": -5.54, "PBEsol": -6.26, "HSE06": -4.36, "DD-PBE0": -4.19}}, "references'_moments_μB": {"the_free_atom": 3.0}, "mean_charge_levels_over_the_valence_edge_eV": {"r²SCAN": {"+3/+2": -1.06, "+2/+1": -0.12, "+1/0": 0.35, "0/−1": 1.55}, "r²SCAN+rVV10": {"+3/+2": -1.06, "+2/+1": -0.09, "+1/0": 0.35, "0/−1": 1.54}, "PBEsol": {"+3/+2": -0.9, "+2/+1": -0.24, "+1/0": 0.28, "0/−1": 1.21}, "HSE06": {"+3/+2": -0.21, "+2/+1": 0.52, "+1/0": 0.94, "0/−1": 2.19}, "DD-PBE0": {"+3/+2": 0.42, "+2/+1": 1.16, "+1/0": 1.55, "0/−1": 2.87}}, "methods_agree_on": {"the_stablest_charge": true, "the_sign_from_its_crystal": true, "the_sign_from_the_free_atom": true}, "by_charge": {"−1": {"mean_from_its_crystal_eV": {"r²SCAN": 2.03, "r²SCAN+rVV10": 2.04, "PBEsol": 2.12}, "mean_from_the_free_atom_eV": {"r²SCAN": -5.08, "r²SCAN+rVV10": -5.54, "PBEsol": -6.26, "HSE06": -4.36, "DD-PBE0": -4.19}, "r²SCAN_lowest_sites": {"cell 1": {"from_its_crystal_eV": 2.22, "the_same_in_VASP_6.6.1_eV": 2.18, "charge_correction_in_that_eV": 0.29, "film's_bonds_changed": {"broken": {"Si–N": 2}}, "neighbours_Å": "N 2.05, Si 2.20, N 2.23, Si 2.37", "guest's_Bader_charge_e": -0.74, "cell's_moment_μB": 0, "highest_filled_level": {"over_the_film's_valence_edge_eV": 1.95, "share_on_the_guest": 0.55}, "lowest_empty_level": {"over_the_film's_valence_edge_eV": 4.09, "share_on_the_guest": 0.44}, "atoms_within_3.6_Å_of_the_guest_xyz": "N 1.69 1.15 0.17; Si -1.19 1.43 -1.17; N -2.04 -0.03 0.91; Si 1.45 -0.20 -1.86; N 1.29 -1.82 1.82; O -0.23 0.34 2.91; N 0.00 2.64 -1.30; Si -1.69 -0.36 2.54; O -1.70 0.58 -2.49; Si 1.33 2.81 -0.19; Si 2.91 0.62 1.20; O 2.15 -1.70 -1.79; Si 1.11 -0.57 3.06; Si -3.17 1.20 0.75; N -2.58 2.31 -0.49; N 0.69 -0.37 -3.48; N -1.37 -2.03 2.64"}, "cell 2": {"from_its_crystal_eV": 2.89, "charge_correction_in_that_eV": 0.29, "film's_bonds_changed": {"broken": {"Si–N": 1}}, "neighbours_Å": "N 2.12, Si 2.19, N 2.21, Si 2.33", "guest's_Bader_charge_e": -0.87, "cell's_moment_μB": 0, "highest_filled_level": {"over_the_film's_valence_edge_eV": 1.87, "share_on_the_guest": 0.7}, "atoms_within_3.6_Å_of_the_guest_xyz": "N 1.20 -1.31 1.17; Si 2.01 0.45 -0.76; N -1.10 1.20 -1.50; Si -1.30 -0.74 -1.78; O -1.41 1.19 2.15; O -0.91 -2.33 -1.50; Si 0.11 -2.07 2.15; N 1.66 0.84 -2.44; Si 0.21 1.85 -2.47; N 2.51 1.89 0.19; N -2.95 -0.45 -1.28; O -1.22 -1.29 2.74; Si -2.82 1.27 -1.24; N 3.24 -0.76 -0.48; O 0.48 3.11 1.23; Si 2.72 -1.97 0.65; Si 1.41 3.23 -0.09; Si -1.50 -3.18 -0.30; Si -0.79 2.71 2.13; N -0.72 -3.31 1.22"}, "cell 3": {"from_its_crystal_eV": 0.98, "charge_correction_in_that_eV": 0.36, "film's_bonds_changed": {"broken": {"Si–N": 4, "Si–O": 2}, "made": {"Si–N": 3, "Si–O": 1}}, "neighbours_Å": "N 1.94, N 2.17, Si 2.22, O 2.27, Si 2.30", "guest's_Bader_charge_e": -0.88, "cell's_moment_μB": 0, "highest_filled_level": {"over_the_film's_valence_edge_eV": 1.16, "share_on_the_guest": 0.43}, "lowest_empty_level": {"over_the_film's_valence_edge_eV": 3.72, "share_on_the_guest": 0.25}, "atoms_within_3.6_Å_of_the_guest_xyz": "N 1.81 0.61 -0.34; N -1.39 -1.62 0.38; Si -1.50 1.60 0.39; O 0.55 -1.09 -1.91; Si -0.29 0.46 2.23; Si 1.35 1.33 -1.83; Si -0.26 -2.33 1.40; N -1.94 0.91 1.91; N 0.29 -1.19 2.65; Si 0.93 -2.52 -1.32; N 1.07 -2.83 0.35; Si -1.89 -2.14 -1.12; Si 2.64 1.23 0.98; O -0.71 3.04 0.69; N 0.18 1.05 -3.08; O 0.95 2.85 -1.38; N -2.02 -1.16 -2.55; Si 0.76 3.41 0.11; Si -0.69 -0.39 -3.49; O -2.78 2.22 -0.47"}}}, "0": {"mean_from_its_crystal_eV": {"r²SCAN": 2.35, "r²SCAN+rVV10": 2.34, "PBEsol": 2.5}, "mean_from_the_free_atom_eV": {"r²SCAN": -4.76, "r²SCAN+rVV10": -5.24, "PBEsol": -5.87, "HSE06": -4.21, "DD-PBE0": -4.11}, "r²SCAN_lowest_sites": {"cell 1": {"from_its_crystal_eV": 2.51, "the_same_in_VASP_6.6.1_eV": 2.49, "film's_bonds_changed": {"broken": {"Si–N": 2}}, "neighbours_Å": "N 1.96, N 2.12, Si 2.23, Si 2.50", "guest's_Bader_charge_e": -0.28, "cell's_moment_μB": 1.0, "guest's_Hirshfeld_moment_μB": 0.58, "highest_filled_level": {"over_the_film's_valence_edge_eV": 0.46, "share_on_the_guest": 0.4}, "lowest_empty_level": {"over_the_film's_valence_edge_eV": 1.71, "share_on_the_guest": 0.53}, "atoms_within_3.6_Å_of_the_guest_xyz": "N 1.68 1.01 0.07; N -1.95 -0.07 0.82; Si -1.18 1.40 -1.28; Si 1.52 -0.24 -1.98; O -0.18 0.27 2.80; N 1.33 -1.90 1.73; N 0.05 2.55 -1.43; Si -1.64 -0.44 2.47; O -1.65 0.44 -2.53; Si 1.38 2.75 -0.33; Si 2.97 0.52 1.13; Si 1.16 -0.66 2.98; O 2.15 -1.74 -1.80; Si -3.13 1.15 0.66; N -2.54 2.25 -0.59; N -1.33 -2.10 2.54"}, "cell 2": {"from_its_crystal_eV": 2.96, "film's_bonds_changed": {"broken": {"Si–N": 1}}, "neighbours_Å": "N 2.09, Si 2.20, N 2.29, O 2.43", "guest's_Bader_charge_e": -0.26, "cell's_moment_μB": 1.0, "guest's_Hirshfeld_moment_μB": 0.81, "highest_filled_level": {"over_the_film's_valence_edge_eV": 1.07, "share_on_the_guest": 0.6}, "lowest_empty_level": {"over_the_film's_valence_edge_eV": 2.52, "share_on_the_guest": 0.7}, "atoms_within_3.6_Å_of_the_guest_xyz": "N 1.20 -1.29 1.12; Si 1.97 0.49 -0.85; N -1.18 1.06 -1.65; O -0.87 -1.83 -1.34; O -1.48 1.20 1.98; Si -1.66 -0.62 -2.14; Si 0.07 -2.05 2.06; N 1.57 0.81 -2.54; N 2.47 1.94 0.06; Si 0.15 1.83 -2.60; O -1.27 -1.27 2.63; O 0.40 3.09 1.08; N 3.18 -0.73 -0.59; Si 2.67 -1.96 0.52; Si -1.56 -2.98 -0.42; N -0.76 -3.24 1.07; Si -0.87 2.73 2.00; Si -2.95 1.34 -1.36; Si 1.35 3.26 -0.22; N -3.20 -0.37 -1.52"}, "cell 3": {"from_its_crystal_eV": 1.57, "film's_bonds_changed": {"broken": {"Si–N": 4, "Si–O": 2}, "made": {"Si–N": 3, "Si–O": 1}}, "neighbours_Å": "N 1.89, N 2.06, Si 2.27, O 2.29, Si 2.31", "guest's_Bader_charge_e": -0.55, "cell's_moment_μB": 1.0, "guest's_Hirshfeld_moment_μB": 0.48, "highest_filled_level": {"over_the_film's_valence_edge_eV": -0.02, "share_on_the_guest": 0.38}, "lowest_empty_level": {"over_the_film's_valence_edge_eV": 1.04, "share_on_the_guest": 0.43}, "atoms_within_3.6_Å_of_the_guest_xyz": "N 1.73 0.67 -0.33; N -1.23 -1.62 0.29; Si -1.45 1.71 0.41; O 0.65 -1.09 -1.91; Si -0.24 0.44 2.26; Si 1.40 1.34 -1.91; Si -0.16 -2.36 1.39; N -1.88 0.91 1.87; N 0.35 -1.21 2.62; Si 1.03 -2.52 -1.36; Si -1.79 -2.16 -1.20; N 1.16 -2.83 0.33; Si 2.69 1.23 0.96; O -0.59 3.07 0.70; N 0.22 1.04 -3.12; O 0.99 2.84 -1.42; N -1.94 -1.16 -2.60; Si 0.86 3.43 0.06; O -2.69 2.27 -0.48"}}}, "+1": {"mean_from_its_crystal_eV": {"r²SCAN": 3.87, "r²SCAN+rVV10": 3.83, "PBEsol": 3.81}, "mean_from_the_free_atom_eV": {"r²SCAN": -3.23, "r²SCAN+rVV10": -3.75, "PBEsol": -4.56, "HSE06": -2.81, "DD-PBE0": -2.73}, "r²SCAN_lowest_sites": {"cell 1": {"from_its_crystal_eV": 4.24, "the_same_in_VASP_6.6.1_eV": 4.24, "charge_correction_in_that_eV": 0.24, "film's_bonds_changed": {"broken": {"Si–N": 2}}, "neighbours_Å": "N 1.89, N 2.00, Si 2.25, Si 2.66", "guest's_Bader_charge_e": 0.0, "cell's_moment_μB": 0, "lowest_empty_level": {"over_the_film's_valence_edge_eV": 0.31, "share_on_the_guest": 0.44}, "atoms_within_3.6_Å_of_the_guest_xyz": "N 1.65 0.92 0.02; N -1.84 -0.06 0.77; Si -1.14 1.39 -1.36; Si 1.61 -0.24 -2.10; O -0.12 0.25 2.75; N 1.38 -1.92 1.66; N 0.11 2.51 -1.52; Si -1.58 -0.46 2.46; O -1.59 0.38 -2.56; Si 1.44 2.73 -0.43; Si 1.22 -0.69 2.93; Si 3.03 0.47 1.08; O 2.15 -1.74 -1.81; Si -3.08 1.15 0.59; N -2.48 2.23 -0.65; N -1.28 -2.12 2.47"}, "cell 2": {"from_its_crystal_eV": 3.94, "charge_correction_in_that_eV": 0.23, "film's_bonds_changed": {"broken": {"Si–N": 1}}, "neighbours_Å": "N 1.96, Si 2.23, N 2.29, O 2.41", "guest's_Bader_charge_e": 0.12, "cell's_moment_μB": 2.0, "guest's_Hirshfeld_moment_μB": 1.37, "lowest_empty_level": {"over_the_film's_valence_edge_eV": 0.66, "share_on_the_guest": 0.56}, "atoms_within_3.6_Å_of_the_guest_xyz": "N 1.08 -1.33 0.96; Si 1.96 0.49 -0.96; N -1.21 0.99 -1.68; O -0.94 -1.77 -1.35; O -1.53 1.17 1.88; Si -0.04 -2.11 1.98; Si -1.75 -0.65 -2.24; N 2.39 1.92 -0.03; N 1.49 0.77 -2.62; O -1.34 -1.28 2.52; O 0.30 3.02 0.96; Si 0.08 1.80 -2.69; N 3.13 -0.75 -0.69; Si 2.65 -1.99 0.41; Si -1.63 -3.00 -0.50; Si -0.95 2.71 1.93; Si 1.27 3.25 -0.32; N -0.83 -3.27 0.98; Si -3.02 1.30 -1.41"}, "cell 3": {"from_its_crystal_eV": 3.43, "charge_correction_in_that_eV": 0.17, "film's_bonds_changed": {"broken": {"Si–N": 4}, "made": {"Si–N": 3}}, "neighbours_Å": "N 1.98, N 2.00, O 2.14, Si 2.29, Si 2.33, N 2.48", "guest's_Bader_charge_e": -0.03, "cell's_moment_μB": 0, "highest_filled_level": {"over_the_film's_valence_edge_eV": -0.95, "share_on_the_guest": 0.33}, "lowest_empty_level": {"over_the_film's_valence_edge_eV": 1.25, "share_on_the_guest": 0.48}, "atoms_within_3.6_Å_of_the_guest_xyz": "N 1.95 0.13 -0.26; N -0.70 -1.86 0.22; O 0.21 2.04 -0.61; Si -1.18 1.86 0.63; Si 0.08 0.11 2.33; N -1.54 0.61 1.85; Si 1.81 0.12 -1.96; Si 0.27 -2.70 1.35; O 1.55 -1.53 -2.12; N 0.70 -1.53 2.58; Si -1.41 -2.50 -1.19; N 0.51 0.54 -3.03; Si 2.92 0.80 0.97; Si 0.95 3.11 0.43; O -2.48 2.23 -0.26; N -1.58 -1.54 -2.60; O -0.42 3.10 1.39; Si 1.49 -2.93 -1.36; N 2.33 2.44 1.21"}}}, "+2": {"mean_from_its_crystal_eV": {"r²SCAN": 5.86, "r²SCAN+rVV10": 5.76, "PBEsol": 5.64}, "mean_from_the_free_atom_eV": {"r²SCAN": -1.24, "r²SCAN+rVV10": -1.82, "PBEsol": -2.73, "HSE06": -1.0, "DD-PBE0": -0.95}, "r²SCAN_lowest_sites": {"cell 1": {"from_its_crystal_eV": 6.18, "the_same_in_VASP_6.6.1_eV": 6.22, "charge_correction_in_that_eV": 0.99, "film's_bonds_changed": "none", "neighbours_Å": "N 2.14, N 2.18, N 2.18, O 2.27", "guest's_Bader_charge_e": 0.74, "cell's_moment_μB": 1.0, "guest's_Hirshfeld_moment_μB": 0.76, "lowest_empty_level": {"over_the_film's_valence_edge_eV": 0.31, "share_on_the_guest": 0.68}, "atoms_within_3.6_Å_of_the_guest_xyz": "N -1.82 -0.30 -1.10; N 1.10 1.81 -0.50; N 1.54 0.27 1.52; O -0.89 -2.02 0.53; Si 0.53 1.49 -2.20; N 0.47 -1.55 -2.20; O -0.87 0.82 2.48; Si 2.55 1.22 0.34; Si -1.02 -0.80 -2.67; Si -2.29 -1.86 -0.37; Si 0.64 1.33 2.60; Si -2.95 1.09 -0.63; Si 2.02 -1.29 2.36; Si -0.98 -2.38 2.21; N -0.63 0.72 -3.26; O 1.92 0.79 -2.76; N -2.55 2.26 0.65"}, "cell 2": {"from_its_crystal_eV": 5.63, "charge_correction_in_that_eV": 0.94, "film's_bonds_changed": {"broken": {"Si–N": 2}}, "neighbours_Å": "N 1.91, N 2.07, O 2.18, N 2.21, Si 2.37", "guest's_Bader_charge_e": 0.34, "cell's_moment_μB": 1.0, "guest's_Hirshfeld_moment_μB": 0.4, "highest_filled_level": {"over_the_film's_valence_edge_eV": -0.72, "share_on_the_guest": 0.49}, "lowest_empty_level": {"over_the_film's_valence_edge_eV": 0.16, "share_on_the_guest": 0.38}, "atoms_within_3.6_Å_of_the_guest_xyz": "N 0.19 0.29 1.88; N 0.37 2.03 0.18; O -0.94 -0.45 -1.92; N -1.51 -1.44 0.73; Si 2.34 0.16 0.33; Si -0.69 -1.09 2.30; Si -0.09 1.99 1.82; Si -1.41 1.14 -2.32; N 0.13 1.94 -2.52; Si 0.58 2.93 -1.22; N -2.39 1.87 -1.11; N -1.89 2.03 1.87; N 2.67 0.56 1.96; O 3.17 -1.19 0.16; O 3.11 1.18 -0.68; Si -0.27 -1.40 -3.17; Si -1.87 -3.00 -0.01; Si -3.33 -1.17 0.58"}, "cell 3": {"from_its_crystal_eV": 5.78, "charge_correction_in_that_eV": 0.89, "film's_bonds_changed": {"broken": {"Si–N": 4, "Si–O": 1}, "made": {"Si–N": 3, "Si–O": 1}}, "neighbours_Å": "N 1.89, N 2.03, O 2.18, Si 2.25, Si 2.33, O 2.42", "guest's_Bader_charge_e": 0.13, "cell's_moment_μB": 1.0, "guest's_Hirshfeld_moment_μB": 0.29, "highest_filled_level": {"over_the_film's_valence_edge_eV": -2.05, "share_on_the_guest": 0.28}, "lowest_empty_level": {"over_the_film's_valence_edge_eV": -0.79, "share_on_the_guest": 0.27}, "atoms_within_3.6_Å_of_the_guest_xyz": "N 1.16 0.22 1.47; N -0.71 -1.79 0.65; O 1.06 1.81 -0.59; Si -1.33 1.50 1.02; Si 1.62 0.50 -1.60; O 1.67 -1.23 -1.26; N 0.45 0.57 -2.78; N -1.49 0.53 2.42; Si 0.13 0.14 2.94; Si -1.45 -2.49 -0.69; N -1.62 -1.47 -2.09; O -0.36 2.78 1.34; Si 1.11 2.96 0.66; Si 0.23 -2.65 1.84; Si 1.49 -2.79 -0.80; O -2.56 2.10 0.16; Si 2.85 0.80 1.77; Si -0.52 -0.74 -3.33; N 0.66 -1.54 3.14"}}}, "+3": {"mean_from_its_crystal_eV": {"r²SCAN": 8.79, "r²SCAN+rVV10": 8.66, "PBEsol": 8.13}, "mean_from_the_free_atom_eV": {"r²SCAN": 1.69, "r²SCAN+rVV10": 1.08, "PBEsol": -0.24, "HSE06": 1.56, "DD-PBE0": 1.57}, "r²SCAN_lowest_sites": {"cell 1": {"from_its_crystal_eV": 9.01, "the_same_in_VASP_6.6.1_eV": 9.08, "charge_correction_in_that_eV": 2.23, "film's_bonds_changed": "none", "neighbours_Å": "N 2.10, N 2.12, N 2.13, N 2.15, N 2.15", "guest's_Bader_charge_e": 0.84, "cell's_moment_μB": 0, "lowest_empty_level": {"over_the_film's_valence_edge_eV": -0.36, "share_on_the_guest": 0.46}, "atoms_within_3.6_Å_of_the_guest_xyz": "N -2.05 -0.34 -0.30; N 1.65 1.23 -0.49; N -1.05 1.71 0.71; N 1.76 -0.88 0.86; N 0.08 -2.15 -0.07; Si 2.36 0.72 1.08; Si -1.73 -2.12 -0.17; Si 1.90 -1.91 -0.60; Si 0.76 -2.08 1.68; Si -2.52 0.75 1.04; Si 2.09 0.59 -2.06; Si 0.15 2.65 1.56; Si -2.31 0.29 -2.03; N 1.43 1.68 2.19; N -0.16 -1.32 2.82; O 0.77 0.50 -3.02; N 2.55 -0.98 -1.81; N -1.91 1.99 -1.88; N -1.44 -0.93 -2.88; Si 1.53 2.96 -0.90; Si -2.20 2.69 -0.34; Si -1.89 -1.48 2.66; O -2.68 -0.08 2.38"}, "cell 2": {"from_its_crystal_eV": 8.09, "charge_correction_in_that_eV": 2.37, "film's_bonds_changed": "none", "neighbours_Å": "N 2.08, N 2.08, N 2.09, N 2.13, N 2.13, O 2.24, Si 2.55", "guest's_Bader_charge_e": 0.99, "cell's_moment_μB": 0, "lowest_empty_level": {"over_the_film's_valence_edge_eV": 0.45, "share_on_the_guest": 0.53}, "atoms_within_3.6_Å_of_the_guest_xyz": "N 0.78 1.92 0.05; N 1.62 -0.35 1.25; N -0.40 -1.95 0.64; N -0.64 1.17 1.66; N -1.27 1.12 -1.29; O 0.21 -0.98 -2.00; Si 1.20 1.40 1.65; Si -1.15 2.26 0.29; Si -0.24 0.55 -2.56; Si 0.63 -1.60 2.07; Si -2.23 -1.67 0.52; O -3.12 -0.43 -0.03; N 1.29 1.41 -2.60; Si 1.53 2.53 -1.36; Si -2.98 0.95 -0.92; N -0.53 -0.99 3.19; Si 3.35 -0.47 0.59; Si -1.38 0.56 3.16; Si -0.73 -3.48 -0.12; O -2.83 2.15 0.19"}, "cell 3": {"from_its_crystal_eV": 9.28, "charge_correction_in_that_eV": 2.32, "film's_bonds_changed": {"broken": {"Si–N": 1}, "made": {"Si–O": 1}}, "neighbours_Å": "N 1.92, N 1.97, N 2.12, N 2.60, Si 2.78", "guest's_Bader_charge_e": 0.95, "cell's_moment_μB": 2.0, "guest's_Hirshfeld_moment_μB": 1.18, "highest_filled_level": {"over_the_film's_valence_edge_eV": -2.27, "share_on_the_guest": 0.36}, "lowest_empty_level": {"over_the_film's_valence_edge_eV": -1.24, "share_on_the_guest": 0.57}, "atoms_within_3.6_Å_of_the_guest_xyz": "N -1.90 -0.22 -0.21; N 0.61 -1.83 -0.40; N 0.17 1.23 1.71; N 1.13 2.23 -0.71; Si -0.50 2.30 -1.48; Si 0.63 -2.40 1.26; Si -2.11 -0.30 -1.94; O -1.46 2.53 -0.17; O -0.81 -2.12 1.91; Si 1.06 2.57 1.04; Si 0.83 0.02 2.88; N -1.30 1.14 -2.47; Si 0.09 -2.39 -1.91; N 1.62 -1.44 2.32; Si -3.15 0.08 0.97; N -1.48 -1.86 -2.42; Si -1.31 1.48 2.86"}}}}, "doubts": ["Some of these results are doubtful; see the notes after them."], "notes_on_the_results": {"doubts": ["No lower charge than the stablest was tried.", "At charge −1 in cell 3, the guest binds to or undoes a flaw of the cell's own (N with 2 bonds), which may hold some of the charge, and may be rarer in a real film.", "At charge 0 in cell 3, the guest binds to or undoes a flaw of the cell's own (N with 2 bonds), which may hold some of the charge, and may be rarer in a real film.", "At charge +1 in cell 3, the guest binds to or undoes a flaw of the cell's own (N with 2 bonds), which may hold some of the charge, and may be rarer in a real film.", "At charge +1, the cells' sites rank quite differently in PBEsol than in r²SCAN, so the mean there is probably too high, and its levels unsure.", "At charge +2 in cell 2, the guest binds to or undoes a flaw of the cell's own (Si with 5 bonds), which may hold some of the charge, and may be rarer in a real film.", "At charge +2 in cell 3, the guest binds to or undoes a flaw of the cell's own (N with 2 bonds), which may hold some of the charge, and may be rarer in a real film.", "At charge +3 in cell 3, the guest binds to or undoes a flaw of the cell's own (N with 2 bonds), which may hold some of the charge, and may be rarer in a real film."]}, "run_times": ["relaxations with a learned potential, and not DFT, 30 runs (111 atoms): 6 to 27 s each on one shared H100.", "relaxations at each charge, in r²SCAN at the searches' cutoff, in our DFT code, 3 runs (111 atoms): 2,186 to 2,696 s each on 16 vCPUs (Intel Xeon 6975P-C).", "single points in r²SCAN, then r²SCAN+rVV10, then PBEsol, with the search for lower states, in our DFT code, 18 runs (110 to 111 atoms): 54 to 559 s each on 8 vCPUs (AMD EPYC, AMD EPYC 9755, Intel Xeon).", "single points in HSE06, then DD-PBE0, with the search for lower states, in our DFT code, 3 runs (110 atoms): 12 to 15 s each on one H200.", "single points in HSE06, then DD-PBE0, with the search for lower states, in our DFT code, 15 runs (111 atoms): 24 to 44 s each on one H100.", "relaxations of the film with the guest taken out, in r²SCAN at the searches' cutoff, in our DFT code, 3 runs (110 atoms): 228 to 1,069 s each on 4 vCPUs (AMD EPYC 9755, Intel Xeon).", "single points in r²SCAN, with the search for lower states, in our DFT code (110 atoms): 139 s on 8 vCPUs (AMD EPYC 9755).", "the free atom in r²SCAN, in our DFT code (1 atoms): 272 s on 8 vCPUs (AMD EPYC).", "the free atom in r²SCAN+rVV10, in our DFT code (1 atoms): 353 s on 8 vCPUs (AMD EPYC).", "the free atom in PBEsol, in our DFT code (1 atoms): 389 s on 8 vCPUs (AMD EPYC).", "the free atom in HSE06, in our DFT code (1 atoms): 138 s on 8 vCPUs (AMD EPYC).", "the free atom in DD-PBE0, in our DFT code (1 atoms): 127 s on 8 vCPUs (AMD EPYC).", "the guest's own crystal, relaxed in r²SCAN, in our DFT code (1 atoms): 13 s on 8 vCPUs (AMD EPYC).", "the guest's own crystal, relaxed in r²SCAN+rVV10, in our DFT code (1 atoms): 15 s on 8 vCPUs (AMD EPYC).", "the guest's own crystal, relaxed in PBEsol, in our DFT code (1 atoms): 10 s on 8 vCPUs (AMD EPYC)."]}